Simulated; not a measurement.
{"material": "amorphous Hf₈₀Si₂₀ oxide", "family": "amorphous high-κ oxides", "design": {"base": "Hf", "second": "Si", "second_percent": 20, "third": null, "third_percent": 0, "fourth": null, "fourth_percent": 0, "nitrogen": 0}, "nominal_atomic_percent": {"Hf": 26.67, "O": 66.67, "Si": 6.67}, "method": "One cell of this glass, which learned potentials quenched from the melt and DFT then relaxed. One cell's values scatter about the glass's. Springs kept the hot anions from pairing. So fast a quench leaves more disorder than a real glass has, and the composition may really crystallise or unmix. VASP then calculated the cells in r²SCAN+rVV10 at one k-point, without spin. A cell counts as relaxed if no force is over 0.15 eV/Å. A learned potential proposes how the ions follow a strain or a field, and directions in which it slides are pinned. That can leave one cell's modulus a fifth too high. The moduli are Voigt's averages, an upper bound. Neighbours are counted within 1.32 times the cation's usual distance to its three nearest anions, and their means are over the cations. The mean bond length averages each kind of bond's median. The formation energy is from the elements' crystals and molecules, whose runs had their own cutoff and k-meshes, with no correction. The electrons' responses are plain r²SCAN's. The spectrum is of independent electrons on a finer mesh, with the empty bands raised by HSE06's shift. Tauc's line is fitted where α is 30,000 to 200,000 per cm, and no gap is given where it ends well below the cells' lowest transitions. The index is at 633 nm, from ε∞ in a finite field, with that spectrum's dispersion.", "check_against_measurements": {"summary": "Against measurements on dense films and bulk glasses of oxides and oxynitrides, this method's mean error, and its root-mean-square error in a change, were: density 1% low and 5% (45 cases); Young's modulus 18% low and 21% (29 cases); index 1% high and 3% (34 cases); dielectric constant κ 3% low and 37% (76 cases); Tauc gap 13% low and 23% (31 cases, and 1 with no value). Over amorphous materials of all sorts, they were 1% high and 2% for 50 bond lengths, and 1% high and 13% for 53 coordination numbers. No formation energy or thermal conductivity was compared.", "properties": {"density": {"bar": "met", "least_change_taken_as_resolved": "12%"}, "Young's modulus": {"bar": "missed, with an error in a change of 21% (23% among films), against a bar of 11% and 64% for predicting no change", "least_change_taken_as_resolved": "26%"}, "refractive index": {"bar": "missed, with an error in a change of 4.1% among films, against a bar of 3.5% and 19% for predicting no change", "least_change_taken_as_resolved": "7%"}, "dielectric constant κ": {"bar": "missed, with an error in a change of 37% (45% among films), against a bar of 15% and 90% for predicting no change", "least_change_taken_as_resolved": "57%"}, "Tauc gap": {"bar": "missed, with an error in a change of 23%, against a bar of 9% and 39% for predicting no change", "least_change_taken_as_resolved": "26%"}, "mean bond length": {"bar": "missed, with an error in a change of 2.7% among films, against a bar of 2% and 22% for predicting no change", "least_change_taken_as_resolved": "4%"}, "mean coordination number": {"bar": "missed, with an error in a change of 13% (15% among films), against a bar of 10% and 69% for predicting no change", "least_change_taken_as_resolved": "17%"}}}, "atoms_in_the_cell": {"Hf": 27, "O": 68, "Si": 7}, "density_g_per_cm3": 8.102, "youngs_modulus_gpa": 134.102, "mean_coordination": 5.941, "mean_bond_length_angstrom": 2.041, "formation_energy_ev_per_atom": -3.555, "bulk_modulus_gpa": 111.466, "shear_modulus_gpa": 51.598, "failures": [], "structure_from_the_learned_potential": {"cubic_cell_side_angstrom": 10.808, "positions_angstrom": {"Hf": [[1.26, 3.083, 0.973], [10.085, 6.833, 8.153], [6.575, 7.295, 8.972], [1.568, 9.36, 2.735], [8.789, 4.154, 9.948], [3.809, 7.852, 0.636], [9.802, 1.567, 4.22], [4.998, 8.645, 5.657], [7.088, 2.533, 2.709], [6.575, 10.308, 0.287], [9.99, 0.062, 1.159], [7.21, 6.773, 4.309], [9.707, 4.932, 2.262], [0.649, 7.126, 0.282], [2.33, 0.009, 5.541], [0.444, 1.742, 7.344], [2.674, 5.495, 2.55], [1.157, 9.405, 8.82], [5.032, 10.668, 8.191], [5.114, 2.498, 0.139], [6.872, 1.581, 5.979], [8.206, 9.652, 6.761], [4.346, 0.687, 3.216], [6.104, 5.345, 0.895], [4.325, 5.866, 6.804], [9.561, 4.527, 5.372], [1.339, 7.208, 5.468]], "O": [[7.018, 3.321, 10.492], [8.495, 0.446, 5.418], [8.606, 0.499, 10.449], [5.452, 3.537, 1.853], [9.078, 5.89, 3.916], [2.645, 3.552, 2.254], [7.133, 3.134, 7.145], [4.488, 6.199, 1.91], [5.61, 0.893, 9.88], [5.832, 1.019, 1.646], [0.878, 7.923, 7.426], [2.053, 5.713, 4.37], [8.046, 2.824, 4.528], [2.58, 5.979, 0.079], [9.959, 3.598, 0.654], [3.54, 1.623, 5.049], [8.341, 7.883, 7.949], [5.884, 1.673, 4.177], [7.747, 4.397, 2.064], [2.25, 7.567, 2.014], [0.57, 1.023, 5.384], [7.586, 0.674, 7.957], [6.345, 9.345, 9.278], [3.302, 10.442, 9.376], [8.747, 4.981, 7.975], [8.502, 8.403, 3.336], [2.261, 2.56, 7.113], [0.215, 7.813, 3.715], [10.467, 8.268, 9.629], [10.355, 3.582, 3.673], [1.959, 9.054, 4.761], [9.646, 2.372, 8.877], [2.915, 9.947, 1.186], [4.886, 1.708, 7.229], [10.337, 10.306, 3.403], [2.176, 8.235, 10.131], [7.132, 8.338, 5.48], [5.334, 6.616, 4.901], [7.017, 6.919, 2.138], [0.994, 0.178, 10.324], [3.108, 5.431, 8.303], [0.422, 1.432, 1.769], [9.743, 8.888, 5.677], [4.298, 4.014, 6.043], [4.446, 4.269, 10.291], [8.205, 9.191, 0.935], [4.713, 9.793, 3.991], [2.38, 0.296, 3.39], [3.782, 9.95, 6.722], [1.866, 3.651, 9.958], [0.804, 5.27, 1.621], [3.146, 1.64, 0.434], [8.635, 1.23, 2.407], [0.185, 9.109, 1.257], [7.616, 5.301, 5.753], [10.676, 5.889, 6.307], [5.251, 6.86, 10.389], [9.995, 2.789, 6.202], [6.212, 10.319, 6.442], [1.498, 0.009, 7.412], [10.518, 5.73, 9.76], [7.623, 5.889, 10.29], [5.316, 9.109, 1.057], [5.277, 7.726, 7.513], [9.544, 6.858, 1.338], [6.107, 5.46, 7.931], [3.238, 7.356, 6.087], [9.918, 10.729, 8.092]], "Si": [[3.73, 2.563, 6.394], [8.332, 7.833, 1.782], [7.315, 4.687, 7.231], [9.873, 8.876, 4.093], [8.884, 0.918, 8.903], [2.968, 4.836, 9.79], [2.605, 0.174, 10.761]]}}, "structure_relaxed_by_dft": {"cubic_cell_side_angstrom": 10.775, "positions_angstrom": {"Hf": [[1.259, 3.058, 0.997], [10.056, 6.806, 8.129], [6.563, 7.284, 8.945], [1.578, 9.321, 2.732], [8.79, 4.144, 9.912], [3.811, 7.816, 0.64], [9.8, 1.556, 4.192], [4.974, 8.631, 5.613], [7.072, 2.518, 2.695], [6.56, 10.291, 0.294], [9.957, 0.042, 1.144], [7.17, 6.743, 4.277], [9.688, 4.917, 2.274], [0.66, 7.095, 0.292], [2.336, 0.014, 5.522], [0.456, 1.745, 7.33], [2.687, 5.459, 2.572], [1.172, 9.367, 8.785], [5.037, 10.645, 8.159], [5.091, 2.501, 0.131], [6.855, 1.577, 5.938], [8.175, 9.617, 6.725], [4.295, 0.745, 3.182], [6.097, 5.324, 0.872], [4.303, 5.872, 6.78], [9.498, 4.502, 5.368], [1.32, 7.185, 5.461]], "O": [[6.993, 3.34, 10.473], [8.479, 0.438, 5.39], [8.569, 0.508, 10.414], [5.433, 3.528, 1.844], [9.042, 5.877, 3.917], [2.656, 3.51, 2.281], [7.124, 3.116, 7.132], [4.485, 6.167, 1.9], [5.589, 0.897, 9.848], [5.811, 1.022, 1.632], [0.891, 7.891, 7.414], [2.056, 5.679, 4.393], [8.029, 2.822, 4.509], [2.566, 5.955, 0.073], [9.932, 3.582, 0.666], [3.516, 1.645, 5.016], [8.319, 7.862, 7.921], [5.859, 1.671, 4.155], [7.732, 4.386, 2.065], [2.252, 7.519, 2.013], [0.566, 1.006, 5.382], [7.538, 0.666, 7.926], [6.331, 9.319, 9.258], [3.294, 10.42, 9.35], [8.711, 4.977, 7.94], [8.475, 8.372, 3.323], [2.264, 2.583, 7.088], [0.222, 7.767, 3.696], [10.447, 8.234, 9.605], [10.335, 3.573, 3.672], [1.944, 9.028, 4.749], [9.612, 2.368, 8.847], [2.932, 9.911, 1.193], [4.872, 1.712, 7.192], [10.311, 10.261, 3.389], [2.19, 8.21, 10.104], [7.109, 8.313, 5.445], [5.292, 6.605, 4.87], [6.997, 6.897, 2.104], [0.978, 0.183, 10.321], [3.058, 5.411, 8.253], [0.396, 1.423, 1.819], [9.729, 8.838, 5.671], [4.326, 4.021, 6.005], [4.412, 4.25, 10.227], [8.204, 9.173, 0.927], [4.651, 9.806, 3.975], [2.344, 0.311, 3.38], [3.767, 9.922, 6.714], [1.83, 3.621, 9.929], [0.826, 5.228, 1.637], [3.124, 1.637, 0.461], [8.592, 1.202, 2.391], [0.199, 9.066, 1.257], [7.55, 5.289, 5.735], [10.624, 5.877, 6.291], [5.227, 6.83, 10.342], [9.962, 2.769, 6.181], [6.187, 10.29, 6.397], [1.502, 0.026, 7.404], [10.486, 5.688, 9.734], [7.616, 5.887, 10.25], [5.333, 9.06, 1.063], [5.281, 7.711, 7.469], [9.527, 6.827, 1.334], [6.065, 5.444, 7.925], [3.22, 7.366, 6.076], [9.878, 10.684, 8.065]], "Si": [[3.728, 2.581, 6.361], [8.314, 7.808, 1.767], [7.267, 4.673, 7.215], [9.848, 8.835, 4.082], [8.844, 0.913, 8.865], [2.931, 4.812, 9.741], [2.598, 0.17, 10.738]]}}, "run_times": ["melt and quench on the learned potential PET-MAD-S 1.6, 4 runs (99 to 102 atoms): 4,720 to 8,307 s each on 4 vCPUs (AMD EPYC, Intel Xeon).", "r²SCAN+rVV10 relaxation in VASP, 6 runs (99 to 102 atoms): 295 to 596 s each on 16 vCPUs (AMD EPYC).", "r²SCAN response to a field in VASP, 4 runs (99 to 102 atoms): 1,277 to 1,875 s each on 16 vCPUs (AMD EPYC).", "r²SCAN+rVV10 force constants in VASP, 4 runs (99 to 102 atoms): 483 to 808 s each on 16 vCPUs (AMD EPYC, Intel Xeon).", "r²SCAN+rVV10 elastic constants in VASP, 5 runs (99 to 102 atoms): 859 to 2,600 s each on 16 vCPUs (AMD EPYC, Intel Xeon).", "HSE06 levels in VASP, 4 runs (99 to 102 atoms): 155 to 281 s each on 16 vCPUs (AMD EPYC, Intel Xeon).", "r²SCAN optical spectrum in VASP, 4 runs (99 to 102 atoms): 449 to 771 s each on 16 vCPUs (AMD EPYC, Intel Xeon).", "melt and quench on the learned potential PET-MAD-S 1.6 (with VASP's single points, to correct its pressure), 2 runs (102 atoms): 6,279 to 7,161 s each on 4 vCPUs (AMD EPYC).", "r²SCAN+rVV10 elastic constants in VASP, with no result: 1,302 s on 16 vCPUs (AMD EPYC)."]}